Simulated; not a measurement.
{"formula": "Ti2NiRuSb2", "space_group": "I-42d", "property": "electronic permittivity and Born charges", "method": {"name": "HSE06 perturbation theory, with the ions held, on the structure from r²SCAN", "program": "dft", "known_error": "In our tests of HSE06 on 19 crystals without moments, the electronic permittivity was typically 2% from the measured one, and at worst 35% too low."}, "notes": ["The indices and the reflectance, at normal incidence, hold well below the gap and above the vibrations, and the polarisability is by Clausius and Mossotti's relation. A single permittivity is a mean over directions, and the single index and the reflectance follow from the mean electronic permittivity. The principal indices are listed lowest first, and the birefringence is their spread.", "Tensors have x along a and y in the plane of a and b, and a Born tensor is that of the atom at its site's listed position, with a row for each direction of the field.", "The structure's stability wasn't tested in HSE06.", "The values leave out spin–orbit coupling."], "caution": "Some of these results are doubtful; see the notes after them.", "structure": {"cell": {"a": 6.019, "c": 12.003}, "sites": [["Ti", "8d", 0.2546, 0.25, 0.125], ["Ni", "4a", 0, 0, 0], ["Ru", "4b", 0, 0, 0.5], ["Sb", "8d", 0.7622, 0.25, 0.125]], "relaxed_in": "r²SCAN", "starting_structure": "a calculated one from the Open Quantum Materials Database"}, "values": {"electronic_permittivity": 17.9, "refractive_index": 4.24, "principal_refractive_indices": [4.227, 4.227, 4.254], "birefringence": 0.027, "reflectance_below_the_gap": 0.382, "electronic_polarisability_Å3_per_formula_unit": 22.0, "electronic_permittivity_tensor": [[17.9, 0, 0], [0, 17.9, 0], [0, 0, 18.1]], "born_charges_e": [{"site": "Ti", "mean": 3.38, "tensor": [[3.2, 0, 0], [0, 3.48, -0.16], [0, -0.45, 3.45]]}, {"site": "Ni", "mean": -3.66, "tensor": [[-3.69, 0.14, 0], [-0.14, -3.69, 0], [0, 0, -3.6]]}, {"site": "Ru", "mean": -6.81, "tensor": [[-6.69, -0.16, 0], [0.16, -6.69, 0], [0, 0, -7.04]]}, {"site": "Sb", "mean": 1.85, "tensor": [[1.88, 0, 0], [0, 1.81, 0], [0, -0.21, 1.87]]}]}, "ground_state": {"method": "r²SCAN", "program": "dft", "energy_above_hull_meV_per_atom": 0, "magnetic_order": "none"}, "notes_on_the_results": {"notes": ["Where the gap without exact exchange is narrow or closed, as it is here, HSE06's electronic permittivity can be far off.", "The remaining notes are on the crystal's structure and ground state.", "Without spin–orbit coupling, a narrow gap in r²SCAN of a compound of Sb, Te, Hg or Tl can be too wide as well as too narrow."]}, "run_times": {"this_property": ["HSE06 single point (12 atoms, 36 k-points): 23 s on 16 vCPUs (AMD EPYC).", "HSE06 DFPT permittivity and Born charges with their ground state (12 atoms, 36 k-points, further k-points of its own for the field's response): 99 s on 16 vCPUs (AMD EPYC).", "Together these used 33 vCPU-minutes."]}}